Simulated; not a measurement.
{"formula": "Cu2ZnGeS4", "space_group": "Pmn2_1", "property": "quasiparticle band gap", "method": {"name": "G₀W₀ from r²SCAN with the DFT code's correction for the incomplete basis, without phonons or spin–orbit coupling, but for the values that name the coupling", "program": "The DFT code, with the basis correction from", "known_error": "In our tests on 40 compounds of Cu, G₀W₀ from r²SCAN with the basis correction and the self-energy's diagonal alone missed 26 measured band gaps by 0.3 eV on average (by 14% in the median) and by 0.8 at worst, and was too wide in 6 and too narrow in 20. It lay from 0.19 eV below to 0.78 eV above the 14 measured optical gaps, which excitons can lower, and differed from them by 7% in the median. Spin–orbit coupling was included in those tests."}, "notes": ["For the gap with spin–orbit coupling, each band edge is moved as the coupling moves it in r²SCAN.", "The remaining notes are on the crystal's structure and ground state.", "A real form can lie above another if it is made at high pressure or temperature. DFT can also misrank two forms, as r²SCAN puts rutile above anatase, and hcp Co above bcc."], "caution": "The crystal's structure or ground state is in some doubt; see the notes after the results.", "values": {"band_gap_eV": 1.78, "gap_type": "direct", "valence_top_at": "Γ", "conduction_bottom_at": "Γ", "least_direct_gap_eV": 1.78, "numerical_error_eV": 0.25, "quasiparticle_weight_at_valence_top": 0.71, "quasiparticle_weight_at_conduction_bottom": 0.77, "gap_between_the_same_states_in_r²SCAN_eV": 0.91, "gap_between_the_same_states_with_bare_exchange_eV": 9.7, "band_gap_with_spin_orbit_eV": 1.78, "least_direct_gap_with_spin_orbit_eV": 1.78}, "measured": ["Measured: band gap 2.1 eV (orthorhombic).", "Measured: band gap 2.04 eV (orthorhombic).", "Measured: smallest direct gap 2.38 eV (300 K, electrolyte electroreflectance)."], "structure": {"cell": {"a": 7.414, "b": 6.482, "c": 6.17}, "sites": [["Cu", "4b", 0.2492, 0.17, 0], ["Zn", "2a", 0, 0.3437, 0.4924], ["Ge", "2a", 0, 0.6672, 0.9924], ["S", "2a", 0, 0.341, 0.8723], ["S", "2a", 0, 0.678, 0.3571], ["S", "4b", 0.2441, 0.8379, 0.8686]], "relaxed_in": "r²SCAN", "starting_structure": "a calculated one from the Materials Project"}, "ground_state": {"method": "r²SCAN", "program": "dft", "energy_above_hull_meV_per_atom": 6, "band_gap_eV": 0.91, "magnetic_order": "none"}, "notes_on_the_results": {"notes": ["On 32 k-points, with the screening and the empty bands cut off at 100 eV, G₀W₀'s gap is an unconverged 1.39 eV between the final edge states. Extrapolating the mesh, from 16 and 32 points, changes that by +0.04 eV. The DFT code's own correction for the incomplete basis, taken from two further runs on that finer mesh, one without it and one with it and with the program's own choice of bands and screening cutoff, changes it by +0.35 eV. The numerical error is about ±0.25 eV, mostly from the basis. The basis's share of that error isn't measured for this crystal, but is taken as 40% of the correction, and at least 0.25 eV.", "The compact d levels of Cu and Zn converge very slowly with the basis in GW, so where they form a band edge, the gap rests on the DFT code's correction for that basis, and may be off by a few tenths of an eV. Its accuracy isn't established for Zn, where the error may be larger.", "Spin–orbit coupling changes r²SCAN's gap by under 0.02 eV.", "As is usual, this G₀W₀ takes only the self-energy's diagonal, and linearises the quasiparticle equation. The weights Z are from the runs without the basis correction.", "The DFT code gives the quasiparticle levels and their correction for the basis, and our own scripts extrapolate them in k-points and interpolate them onto a denser mesh of k-points.", "The remaining notes are on the crystal's structure and ground state.", "The crystal lies 6 meV per atom above another structure of this formula, one from our own calculations in space group I-4."]}, "run_times": {"this_property": ["G₀W₀@r²SCAN quasiparticle energies with their ground state (16 atoms, 16 k-points, 761 bands, 100 eV screening cutoff): 2.2 min on 4 vCPUs (AMD EPYC).", "G₀W₀@r²SCAN quasiparticle energies with their ground state (16 atoms, 32 k-points, 761 bands, 100 eV screening cutoff): 57 s on 16 vCPUs (AMD EPYC).", "r²SCAN single point with band energies (16 atoms, 96 k-points, bands at 6 k-points): 26 s on 4 vCPUs (AMD EPYC).", "G₀W₀@r²SCAN quasiparticle energies without the basis correction, with their ground state (16 atoms, 32 k-points, 761 bands, 100 eV screening cutoff): 2.4 min on 4 vCPUs (Intel Xeon).", "G₀W₀@r²SCAN quasiparticle energies with the basis correction, with their ground state (16 atoms, 32 k-points, 475 bands, 100 eV screening cutoff): 2.3 min on 4 vCPUs (Intel Xeon).", "r²SCAN+SOC single point with band energies (16 atoms, 54 k-points, with a search for the band edges over many further k-points): 36 s on 16 vCPUs (AMD EPYC).", "Together these used 55 vCPU-minutes."]}}